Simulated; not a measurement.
{"formula": "Fr4ZnBi2", "space_group": "C222_1", "property": "Bader charges", "method": {"name": "r²SCAN+rVV10, with Bader's analysis of the density", "program": "our DFT code", "known_error": "In our tests on over 100 crystals, our DFT code's and VASP's mean charges of an element differed by 0.01 e in the median, and by about 0.3 e at most, in perchlorates, where our DFT code's match a calculation with all the electrons."}, "notes": ["A Bader charge is not an oxidation state: in a salt it's usually smaller, and in an alloy it also counts how the atoms share the space.", "Our own script averages the atoms' charges, and gives any maximum of the density on a bond between two like atoms of a non-metal or metalloid to those atoms.", "The values leave out spin–orbit coupling.", "The remaining notes are on the crystal's structure and ground state.", "Nearly all the compounds of Fr from which the hull is built are copies of like elements' compounds, so a missing competing phase is likelier than usual.", "The ground state's two gaps alone don't show whether spin–orbit coupling has inverted the bands.", "Without spin–orbit coupling, the gap in r²SCAN+rVV10 of a compound of Pb, Bi or Po can be far wider than the real one, as it is in PbTe and Bi₂Te₃.", "With spin–orbit coupling a gap in r²SCAN+rVV10 is usually too narrow, unless the bands are inverted, so it needn't be nearer the real one than the gap without."], "values": {"mean_charges_e": {"Fr": 0.66, "Zn": -0.11, "Bi": -1.27}, "mean_basin_volumes_Å3": {"Fr": 49.5, "Zn": 32.3, "Bi": 62.7}}, "structure": {"cell": {"a": 6.867, "b": 11.618, "c": 17.839}, "sites": [["Fr", "4a", 0.0836, 0, 0], ["Fr", "4b", 0, 0.9999, 0.25], ["Fr", "8c", 0.0757, 0.3338, 0.8899], ["Zn", "4b", 0, 0.335, 0.25], ["Bi", "8c", 0.0818, 0.3289, 0.1102]], "relaxed_in": "r²SCAN+rVV10", "starting_structure": "a guess, made by putting other elements into another crystal's structure, with its cell estimated from like compounds, by learned potentials and a fit to DFT's volumes"}, "ground_state": {"method": "r²SCAN+rVV10", "program": "our DFT code", "energy_above_hull_meV_per_atom": 0, "magnetic_order": "none"}, "run_times": {"this_property": ["Our DFT code, r²SCAN+rVV10 single point with Bader charges (14 atoms, 72 k-points): 24 s on 16 vCPUs (AMD EPYC)."]}}